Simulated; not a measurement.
{"formula": "BaYCuSi3", "space_group": "Fmmm", "property": "orbital make-up of the electronic states", "method": {"name": "r²SCAN, with Löwdin's projections of the states", "program": "our DFT code", "known_error": "In our tests on 61 crystals, our DFT code and VASP agreed within 0.05 eV on a centre and 1 point on a share nine times in ten, but another choice of orbitals often changes a share by 10 to 60% of itself, and typically moves a centre by 0.1 eV, or by 0.3 for an early metal's d and 0.7 for a metal's p."}, "notes": ["Our DFT code projects the states on free atoms' orbitals, made orthogonal by Löwdin's method, and our own script averages over energy, so counts and shares are approximate.", "A shell's centre is the mean energy of the middle 80% of its filled states, over all its element's atoms, and its marks are the means around their 10% and 90% points. Its count includes its share of the bonds, so a formally empty shell has one too.", "Energies are from the Fermi level, and states are counted down to −12 eV, or −17 for Ba 5p, Y 4d and Si 3p. A shell may have gaps between its marks, so its centre is a mean and needn't be a level. Weight in a distant band can pull a mark far out, and the centre too.", "Densities of states are of both spins, and are converged to about 5%, except beside narrow peaks and in dips. Those at the Fermi level are averaged over about 0.1 eV, so beside a steep edge they take in its tail.", "The rest of the states lies in shells that aren't named, such as most elements' outer s, or in no orbital, as between the atoms. Most metals' empty p shells aren't projected on, so their neighbours' counts and shares take in part of that weight.", "The empty d shell of Ba is projected on for the shares, and not for the counts.", "The d shells of Ba and Y are wide enough to take in part of the neighbours' states, so their weight in the filled states and at the Fermi level can be too high.", "These states are calculated without spin–orbit coupling, which would split Ba 5p."], "values": {"filled_shells": {"Ba 5p": {"electrons_per_atom": 6.0, "centre_eV": -13.29, "lower_mark_eV": -13.6, "upper_mark_eV": -11.3}, "Y 4d": {"electrons_per_atom": 2.1, "centre_eV": -2.26, "lower_mark_eV": -7.9, "upper_mark_eV": -0.2}, "Cu 3d": {"electrons_per_atom": 9.7, "centre_eV": -3.52, "lower_mark_eV": -4.2, "upper_mark_eV": -2.6}, "Si 3p": {"electrons_per_atom": 3.3, "centre_eV": -3.27, "lower_mark_eV": -7.6, "upper_mark_eV": -1.1}}, "states_at_the_fermi_level_per_eV_per_atom": 0.46, "mean_states_per_eV_per_atom_in_ranges_from_the_fermi_level": {"−1.5 to 0 eV": 0.41, "−0.3 to 0 eV": 0.41, "0 to 0.3 eV": 0.42, "0 to 1.5 eV": 0.37}, "shares_at_the_fermi_level_percent": {"Y 4d": 34, "Ba 5d": 26, "Si 3p": 23, "Cu 3d": 3, "the rest": 14}, "states_at_the_fermi_level_per_eV_per_atom_of_its_element": {"Ba 5d": 0.72, "Y 4d": 0.94, "Cu 3d": 0.081, "Si 3p": 0.21}}, "structure": {"cell": {"a": 8.089, "b": 8.94, "c": 14.506}, "sites": [["Ba", "8f", 0.25, 0.25, 0.25], ["Y", "8h", 0, 0.237, 0], ["Cu", "8i", 0, 0, 0.337], ["Si", "8i", 0, 0, 0.1582], ["Si", "16n", 0.2418, 0, 0.4202]], "relaxed_in": "r²SCAN", "starting_structure": "a calculated one from the Open Quantum Materials Database"}, "ground_state": {"method": "r²SCAN", "program": "our DFT code", "energy_above_hull_meV_per_atom": 108, "magnetic_order": "none"}, "notes_on_the_results": {"notes": ["Within 1.5 eV of the Fermi level the density of states, per eV and atom and averaged over about 0.1 eV, is highest (0.77) at −1.15 eV. Within 1.5 eV of the Fermi level it is lowest (0.15) at −0.60 eV."]}, "run_times": {"this_property": ["Our DFT code, r²SCAN single point with density of states, 2 runs (12 atoms, 7×7×7 k-mesh, 12×12×12 k-mesh for the density of states): 41 to 61 s each on 16 vCPUs (Intel Xeon).", "Of these, the runs added for the analysis of the shells (methods run: r²SCAN) used 16 vCPU-minutes.", "Of these, the runs added for the analysis of the Fermi level (methods run: r²SCAN) used 11 vCPU-minutes.", "A calculation may also rest on runs that weren't added for it."]}}